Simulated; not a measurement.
{"material": "Pm-3m TmIn₃(100) on I4₁md NbP(001)", "family": "joints between two conductors", "design": {"substrate": "NbP", "film": "TmIn3", "fit": 1}, "method": "One abrupt interface between two stoichiometric slabs in vacuum, at 0 K, with the film strained to the substrate. Indices are on the axes of each space group's standard setting. Each crystal was relaxed beforehand in r²SCAN+rVV10 in VASP. The learned potential PET-MAD ranked its faces and endings, and with D3 chose the arrangement, and but for magnetic metals and some other magnets set the film's thinning and inner displacements and each slab's far face, which DFT holds as they are. On earlier builds of our DFT code (PAW, 480 eV, dipole correction), r²SCAN+rVV10 first relaxed up to 6 Å on each side of the interface, and the same atoms of each slab alone, for up to three pairs of endings. The reported pair is the one that then had the highest work of separation less the cost of its two cuts, which is the potential's less what the bare slabs gain in DFT. The (001) of NbP is cut with its metal outermost. Wherever its bare slab's outer plane isn't yet wholly of P, the method starts that slab again with its outer bilayer slid and turned over, so that each Nb lies over an atom of P in the next bilayer, and each P over one of Nb. The film is then joined to the substrate again. PET-MAD, with D3, tries 48 placings of the two relaxed slabs as rigid bodies, and r²SCAN+rVV10 relaxes the best. That cell ends 0.29 J/m² above the first, so the first is reported. In the reported joined cell, NbP's outer plane is still wholly of Nb. The other bare slab is the search's own, and may not be its lowest.", "check_against_measurements": {"summary": "The works were compared with published values for 30 pairs. The 6 pairs of solid elements, whose values rest on estimated surface energies, were 0.27 J/m² off (root mean square), but the 24 of a metal on a carbide, nitride or boride, mostly measured as liquid drops and then raised by 28% (the median by which the solid metals' calculated surface energies exceed their liquids' measured surface tensions), were 1.3 J/m² too high on average, and their differences hardly beat predicting none (1.15 against 1.26 J/m²). The work functions of 41 faces, nearly all of elements, were 0.31 eV off, and 0.11 eV too low on average. Works between other compounds, and the distance, are unchecked. About a fifth of the library was added after this comparison: most of its magnets, ordered alloys and semimetals, every crystal of over 24 atoms, and those with Pr, Nd or a noble gas.", "properties": {"work of separation": {"bar": "missed, with an error in a change of 1.18 J/m², against a bar of 0.45 and 1.44 for predicting no change", "least_change_taken_as_resolved": "1.45 J/m²"}, "contact potential": {"bar": "missed, with an error in a change of 0.41 eV, against a bar of 0.30 and 0.82 for predicting no change", "least_change_taken_as_resolved": "0.45 eV"}}}, "warnings": ["Nothing tests how far the two crystals would react in time, or whether this interface could be grown. Other faces, endings or oxygen contents can give very different values."], "caution": "Some of these results are doubtful; see the notes after them.", "substrate": {"formula": "NbP", "space_group": "I4_1md", "lattice_lengths_A": [3.334, 3.334, 11.399], "face": "(001)", "cells_in_the_ending": 1, "outer_planes_before_relaxing": "Nb, P at 0.9 Å, Nb at 2.8 Å", "on_the_relaxed_bare_face": "each element's outermost atom lies at a depth of 0.0 Å for P and 0.9 Å for Nb", "bare_work_function_eV": 4.58}, "film": {"formula": "TmIn3", "space_group": "Pm-3m", "lattice_lengths_A": [4.554, 4.554, 4.554], "face": "(100)", "cells_in_the_ending": 1, "outer_planes_before_relaxing": "TmIn, In₂ at 2.3 Å", "on_the_relaxed_bare_face": "each element's outermost atom lies at a depth of 0.0 Å for In and 0.2 Å for Tm", "note": "The lattice lengths are the unstrained crystal's, and the bare levels the strained film's.", "bare_work_function_eV": 3.71}, "fit": "1 cell of TmIn₃(100) on 2 of NbP(001), with [001] along [1-10], in 22.2 Å² and 32 atoms; the film is strained by +3.5% and +3.5% in the plane and −3.0% along its normal", "values": {"work_of_separation_J_per_m2": 2.44, "shortest_distance_across_A": 2.89, "contact_potential_eV": -0.87}, "standard_errors": {}, "definitions": {"work_of_separation_J_per_m2": "The energy to part the interface into two relaxed slabs, with the film still strained.", "shortest_distance_across_A": "The shortest distance between an atom of the substrate and one of the film.", "contact_potential_eV": "The film's work function less the substrate's, on the bare faces that join."}, "search": ["the learned potential PET-MAD, with D3's dispersion, relaxed 32 placings of 2 pairs of endings, and has a work of separation of 3.62 J/m² for this one, against its own bare slabs", "NbP ends, before relaxing and in one cell of its face, in Nb, P at 0.9 Å, Nb at 2.8 Å", "TmIn₃ ends, before relaxing and in one cell of its face, in TmIn, In₂ at 2.3 Å", "the potential has no spin, and was given Y in place of Tm"], "other_endings": ["ranked 0.50 J/m² behind, before the first pair was started again, was the pair with TmIn₃ ending in In₂, TmIn at 2.3 Å", "only the first pair of endings was started again, so the others' values aren't given"], "bonding": "shortest distance across 2.89 Å (In–P, the film's atom first); contacts within 1.17 times their covalent radii and 0.7 Å of both atoms' shortest: In–P 4.5 per nm² at 2.89 Å, In–Nb 18.0 per nm² at 3.06–3.07 Å, Tm–P 4.5 per nm² at 3.07 Å, Tm–Nb 18.0 per nm² at 3.24 Å", "structure": {"cell_A": [[3.334, 3.334, 0.0], [-3.334, 3.334, 0.0], [0.0, 0.0, 40.32]], "symbols": "P Nb P Nb P Nb P Nb P Nb P Nb P Nb P Nb P Nb P Nb In In Tm In In In Tm In In In Tm In", "substrate_atoms": 20, "positions_from_the_learned_potential_A": [[-1.67, 4.99, 7.28], [0.0, 6.66, 8.17], [0.0, 1.66, 10.1], [1.67, 3.33, 11.07], [0.0, 0.0, 12.96], [1.67, 1.67, 13.9], [-1.67, 3.32, 15.8], [-0.03, 5.0, 16.74], [1.66, 1.67, 18.71], [3.33, 3.34, 19.51], [1.67, 4.99, 7.28], [0.0, 3.33, 8.17], [0.0, 4.99, 10.1], [-1.67, 3.33, 11.07], [0.0, 3.33, 12.96], [1.67, 5.0, 13.9], [1.66, 3.34, 15.8], [0.01, 1.67, 16.74], [1.66, 5.01, 18.59], [-0.01, 3.34, 19.5], [3.32, 3.33, 33.03], [-0.02, 3.34, 33.04], [1.65, 1.67, 30.66], [1.65, 5.0, 30.76], [3.32, 3.34, 28.45], [-0.02, 3.34, 28.45], [1.65, 1.67, 26.22], [1.65, 5.0, 26.21], [3.32, 3.34, 23.98], [-0.01, 3.34, 23.98], [1.65, 1.67, 21.8], [1.65, 5.0, 21.51]], "relaxed_positions_A": [[-1.67, 4.99, 7.28], [0.0, 6.66, 8.17], [0.0, 1.66, 10.1], [1.67, 3.33, 11.07], [0.0, 0.0, 12.96], [1.67, 1.67, 13.9], [-1.67, 3.33, 15.8], [-0.02, 5.0, 16.74], [1.67, 1.67, 18.69], [3.33, 3.34, 19.54], [1.67, 4.99, 7.28], [0.0, 3.33, 8.17], [0.0, 4.99, 10.1], [-1.67, 3.33, 11.07], [0.0, 3.33, 12.96], [1.67, 5.0, 13.9], [1.67, 3.34, 15.8], [0.02, 1.67, 16.74], [1.67, 5.0, 18.61], [-0.0, 3.33, 19.54], [3.33, 3.33, 32.95], [-0.01, 3.34, 32.96], [1.66, 1.67, 30.58], [1.66, 5.0, 30.69], [3.33, 3.34, 28.37], [-0.01, 3.34, 28.37], [1.66, 1.67, 26.13], [1.66, 5.0, 26.13], [3.33, 3.34, 23.92], [-0.01, 3.34, 23.92], [1.66, 1.67, 21.76], [1.66, 5.0, 21.5]], "largest_force_eV_per_A": 0.029}, "notes_on_the_results": {"warnings": ["Alone, the slab of NbP has rearranged, moving an atom of Nb by 2.0 Å. Its bare levels are that slab's, and the work is measured against it.", "The 4f electrons of Tm are held in the core, as for a trivalent atom. The earlier builds, which ran the first relaxations and any first HSE06 run, had pslibrary's PAW files with an added f projector that was set by agreement with VASP.", "The new slab is one more start, and not a search of the face's reconstructions, and the second joined cell is one more placing. A lower joined cell would have a higher work, and could have another line-up and dipole. The comparison with measurements had each search's own bare slabs and joined cell, so it doesn't test a work that is found this way.", "The pairs of endings were ranked before this one was started again, and another could come first if it were too. The standard errors don't allow for that."]}, "run_times": ["structure search with the learned potential PET-MAD and D3 (32 atoms): 124 s on 16 vCPUs (AMD EPYC).", "r²SCAN+rVV10 relaxation of a slab in our DFT code, 5 runs (12 to 32 atoms): 23 to 75 s each on 16 vCPUs (AMD EPYC, Intel Xeon).", "r²SCAN+rVV10 single point of a slab in our DFT code, 5 runs (12 to 32 atoms): 9 to 69 s each on 16 vCPUs (AMD EPYC).", "r²SCAN+rVV10 single point of a slab in our DFT code, 5 runs (12 to 32 atoms): 37 to 139 s each on 8 vCPUs (AMD EPYC, Intel Xeon).", "r²SCAN+rVV10 relaxation of a slab in our DFT code, 2 runs (20 to 32 atoms): 66 to 73 s each on 8 vCPUs (AMD EPYC, Intel Xeon).", "search of a film's placings with the learned potential PET-MAD and D3 (32 atoms): 41 s on 16 vCPUs (Intel Xeon)."]}